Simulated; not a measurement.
{"material": "amorphous SiO₂/largely crystalline HfO₂ with an oxide layer of 50% Na and 50% Zr", "family": "dipole layers between amorphous silica and largely crystalline hafnia", "design": {"dopant": "Zr", "codopant": "Na", "share": 50}, "added_cations_1e14_per_cm2": {"Na": 3.63, "Zr": 3.63}, "method": "Learned potentials made this structure. NEP89 quenched the two films, and PET-MAD relaxed them, and then, with every mass set to 25 u, melted the middle of the stack at 5000 K, held it at 3200 K for 4.5 ps, cooled it to 1400 K in 9 ps and then to 100 K, and relaxed it. r²SCAN at 500 eV (PAW, Γ point, dipole correction) then relaxed it for up to 12 steps, towards 0.12 eV/Å. Atoms tagged 0 stayed where the potentials put them, and those tagged 2 moved as one body. The undoped stacks' and crystalline oxides' values were calculated beforehand in the DFT code, with the same PAW files. A threshold shift is the vacuum step of a blank, which is the same stack with a layer of HfO₂, less this stack's.", "check_against_measurements": "This method missed its check: for six elements, differences between mean shifts were 0.32 V off, where 0.25 was allowed and predicting no change gives 0.44. That supports a large change's direction, and not its size. The other quantities are unchecked. No measured shift was compared for Na. No measured shift was compared for Zr.", "limits": "There is no silicon channel, gate metal or fixed charge, and the layer was put at the interface by hand. The potentials have no explicit long-range electrostatics. PET-MAD's energies favour large dipoles more than r²SCAN's do, so it probably exaggerates differences between layers. The slab's free faces can set its gap. The melt's height is fixed by an assumed volume for each oxide, which the added thickness mostly repeats.", "note": "This is one small glass. Its step scatters from glass to glass by 0.6 to 1.2 V, depending on the layer, so only the mean of many is a prediction. A state's shares are as the DFT code divides it among the atoms, and another division would give other shares.", "zero_of_the_shifts": "The blank only adds HfO₂ to HfO₂, which should shift nothing, yet its vacuum step lies 0.26 ± 0.05 V from that of the stack with no layer, for an unknown cause. So the zero of these shifts is unsure by about that much, and those from the blank were mostly more negative than the measured ones.", "threshold_shift_of_all_cells_V": {"mean": -0.966, "standard_error": 0.083, "cells": 127, "mean_from_the_stack_with_no_layer": -0.701}, "r2SCAN": {"vacuum_step_hafnia_less_silica_eV": -0.63, "slab_gap_eV": 4.286, "highest_filled_state_shares": {"O": 0.93, "Si": 0.05, "Hf": 0.0, "Na": 0.01, "Zr": 0.0}, "lowest_empty_state_shares": {"O": 0.4, "Si": 0.0, "Hf": 0.59, "Na": 0.0, "Zr": 0.01}, "threshold_shift_V": -1.756, "largest_force_left_eV_per_angstrom": 0.548, "dopants": {"Na": {"effective_coordination_number": 3.69, "oxygen_bond_angstrom": 2.347, "share_of_its_oxygens_on_Si": 0.73, "share_of_its_oxygens_on_Hf": 0.4}, "Zr": {"effective_coordination_number": 5.03, "oxygen_bond_angstrom": 2.06, "share_of_its_oxygens_on_Si": 0.45, "share_of_its_oxygens_on_Hf": 0.6}}, "Si_O_Si_bridges": 42, "oxygens_on_one_Si": 12, "O_O_bonds": 0}, "structure_from_the_learned_potentials": {"cell_angstrom": [10.5, 10.5, 29.0], "elements": "O Si Si Si O O O Si O O O Si Si O Si O Si Si Si O Si O O Si O O O Si Si O O O O O Si O O Si O O Si O O O O Si O O Si O O O O Si O Si O O O Si Si O O Si O O O O O O O O Hf O O Hf O O O O Hf O O Hf Hf O Hf O O O Hf O Hf O O O O O Hf O Hf O O O Hf O O Hf O O Hf Hf O O Hf O O O O Hf Hf O O O O Hf O Hf O O Hf O O O Hf O O O Hf O Hf O O Hf Na O O Na O O O Zr O Na Zr O Zr O Na Zr O O", "tags": "111000111110010001101110010110011100010110000011001010110000011100100001212122111212211222111112212121112212111121222211221111222212112222221121111111111111111111", "positions_angstrom": [[4.394, 2.542, 12.557], [5.135, 3.135, 11.207], [6.493, 7.217, 9.295], [1.159, 3.825, 6.13], [6.919, 7.622, 6.145], [6.469, 1.469, 6.367], [9.856, 5.539, 16.776], [9.288, 5.547, 13.566], [10.14, 2.503, 12.201], [7.988, 0.688, 11.458], [1.222, 8.252, 12.378], [8.874, 3.632, 6.455], [10.361, 4.846, 8.63], [0.206, 5.833, 12.79], [3.841, 4.795, 5.934], [1.033, 4.197, 7.716], [7.846, 0.888, 7.044], [7.026, 0.829, 10.167], [4.523, 9.363, 10.113], [4.77, 3.497, 5.534], [7.456, 4.88, 11.16], [9.899, 1.443, 9.816], [4.03, 8.65, 14.673], [8.081, 8.376, 7.029], [1.217, 0.791, 8.366], [8.231, 3.544, 10.67], [1.856, 8.238, 7.547], [1.361, 6.874, 13.222], [0.348, 0.12, 9.52], [8.982, 2.022, 6.748], [10.392, 9.069, 8.999], [5.921, 4.526, 11.573], [5.261, 7.854, 10.188], [8.17, 5.597, 12.391], [2.26, 1.358, 7.264], [3.602, 4.779, 7.533], [3.718, 9.927, 8.757], [9.722, 2.812, 10.678], [2.317, 4.683, 5.341], [6.047, 2.139, 10.358], [5.407, 1.96, 13.838], [7.567, 8.204, 8.589], [1.594, 2.268, 6.115], [10.159, 4.002, 5.504], [4.715, 6.122, 5.612], [6.066, 3.047, 6.418], [3.472, 9.26, 11.327], [5.868, 10.201, 10.241], [0.318, 7.854, 8.023], [0.245, 6.421, 8.796], [7.156, 5.184, 15.919], [8.157, 9.908, 6.488], [2.302, 0.353, 17.871], [4.162, 3.597, 8.475], [0.055, 4.06, 10.026], [2.036, 9.679, 12.07], [7.372, 3.883, 5.893], [3.384, 2.216, 8.076], [7.768, 0.681, 8.63], [3.17, 9.232, 7.381], [5.41, 7.195, 6.622], [4.045, 3.77, 10.1], [7.314, 6.075, 10.064], [5.3, 9.637, 14.908], [5.585, 6.609, 8.137], [2.811, 0.039, 6.487], [2.168, 0.141, 13.291], [9.612, 7.793, 6.902], [8.996, 4.578, 7.778], [4.389, 8.449, 6.69], [5.712, 3.369, 7.99], [1.151, 10.376, 10.881], [4.319, 0.06, 23.23], [4.258, 8.438, 19.296], [5.792, 0.061, 21.845], [0.247, 7.602, 16.639], [3.027, 8.818, 23.602], [8.312, 7.06, 21.651], [5.431, 0.309, 13.766], [8.796, 8.37, 16.876], [8.006, 0.049, 19.429], [8.315, 3.56, 21.652], [1.615, 3.551, 18.124], [4.32, 3.561, 23.233], [6.904, 5.314, 22.137], [0.55, 7.052, 18.556], [0.188, 5.03, 18.577], [5.787, 7.062, 21.843], [0.22, 1.81, 23.653], [0.22, 8.812, 23.656], [9.236, 0.11, 16.156], [2.501, 7.377, 17.099], [0.787, 1.589, 18.181], [4.986, 0.763, 18.968], [1.88, 8.9, 20.028], [3.066, 0.062, 21.644], [5.467, 8.81, 23.658], [1.204, 7.095, 14.849], [9.572, 3.56, 23.233], [4.23, 5.728, 18.927], [1.653, 5.315, 22.131], [2.869, 6.307, 13.235], [9.856, 0.343, 18.862], [4.458, 3.244, 18.036], [1.657, 1.813, 22.13], [0.536, 7.064, 21.84], [6.268, 6.892, 17.584], [6.907, 1.811, 22.138], [4.382, 5.431, 15.78], [1.874, 5.311, 19.955], [3.112, 3.68, 19.445], [5.83, 7.19, 19.487], [5.792, 3.562, 21.846], [7.34, 1.835, 20.022], [1.656, 8.813, 22.129], [0.541, 0.062, 21.84], [0.218, 5.312, 23.656], [5.465, 5.312, 23.659], [9.389, 5.085, 19.944], [7.994, 3.741, 19.553], [9.569, 7.062, 23.233], [8.318, 0.055, 21.652], [5.117, 2.418, 15.352], [7.013, 8.796, 19.945], [9.273, 4.112, 14.293], [3.3, 10.385, 19.503], [3.064, 3.563, 21.649], [9.574, 0.059, 23.232], [8.278, 5.314, 23.606], [8.28, 1.813, 23.608], [7.533, 7.221, 15.93], [3.024, 5.317, 23.602], [6.969, 3.406, 17.669], [9.488, 3.244, 18.172], [6.905, 8.811, 22.136], [3.06, 7.071, 21.647], [0.539, 3.564, 21.84], [3.028, 1.814, 23.602], [4.316, 7.063, 23.231], [5.468, 1.811, 23.659], [2.548, 7.202, 19.198], [8.222, 1.955, 15.443], [8.278, 8.811, 23.609], [5.483, 4.896, 17.287], [1.908, 2.248, 12.746], [7.512, 0.418, 17.508], [2.177, 1.835, 19.98], [4.198, 6.194, 11.479], [5.046, 10.368, 16.312], [0.417, 9.477, 16.199], [6.582, 8.62, 14.91], [3.283, 6.944, 15.282], [0.124, 1.571, 16.344], [2.304, 10.479, 15.544], [8.589, 1.7, 13.341], [6.696, 5.289, 19.931], [8.619, 3.758, 16.25], [8.935, 6.867, 14.458], [8.822, 8.722, 12.822], [5.694, 1.507, 17.274], [6.796, 2.512, 13.224], [9.064, 10.443, 14.159]]}, "structure_after_r2SCAN": {"cell_angstrom": [10.5, 10.5, 29.0], "elements": "O Si Si Si O O O Si O O O Si Si O Si O Si Si Si O Si O O Si O O O Si Si O O O O O Si O O Si O O Si O O O O Si O O Si O O O O Si O Si O O O Si Si O O Si O O O O O O O O Hf O O Hf O O O O Hf O O Hf Hf O Hf O O O Hf O Hf O O O O O Hf O Hf O O O Hf O O Hf O O Hf Hf O O Hf O O O O Hf Hf O O O O Hf O Hf O O Hf O O O Hf O O O Hf O Hf O O Hf Na O O Na O O O Zr O Na Zr O Zr O Na Zr O O", "tags": "111000111110010001101110010110011100010110000011001010110000011100100001212122111212211222111112212121112212111121222211221111222212112222221121111111111111111111", "positions_angstrom": [[4.425, 2.534, 12.515], [5.148, 3.121, 11.181], [6.479, 7.23, 9.306], [1.159, 3.825, 6.13], [6.919, 7.622, 6.145], [6.469, 1.469, 6.367], [9.899, 6.02, 16.64], [9.588, 5.683, 13.315], [9.986, 2.521, 12.165], [7.945, 0.544, 11.386], [1.41, 8.485, 12.406], [8.874, 3.632, 6.455], [10.361, 4.846, 8.63], [0.461, 6.028, 12.506], [3.841, 4.795, 5.934], [1.033, 4.197, 7.716], [7.846, 0.888, 7.044], [6.996, 0.79, 10.101], [4.528, 9.376, 10.102], [4.77, 3.497, 5.534], [7.508, 4.817, 11.072], [9.872, 1.434, 9.781], [4.251, 8.814, 14.538], [8.081, 8.376, 7.029], [1.217, 0.791, 8.366], [8.18, 3.474, 10.437], [1.856, 8.238, 7.547], [1.56, 7.052, 13.084], [0.349, 0.125, 9.518], [8.982, 2.022, 6.748], [10.392, 9.069, 8.999], [5.976, 4.5, 11.503], [5.213, 7.836, 10.193], [8.441, 5.338, 12.245], [2.26, 1.358, 7.264], [3.602, 4.779, 7.533], [3.718, 9.927, 8.757], [9.692, 2.811, 10.607], [2.317, 4.683, 5.341], [5.99, 2.061, 10.33], [5.485, 1.995, 13.714], [7.567, 8.204, 8.589], [1.594, 2.268, 6.115], [10.159, 4.002, 5.504], [4.715, 6.122, 5.612], [6.066, 3.047, 6.418], [3.559, 9.51, 11.349], [5.926, 10.109, 10.093], [0.318, 7.854, 8.023], [0.245, 6.421, 8.796], [7.446, 5.298, 15.634], [8.157, 9.908, 6.488], [2.736, 0.727, 17.539], [4.162, 3.597, 8.475], [0.047, 4.072, 10.028], [2.122, 9.934, 12.071], [7.372, 3.883, 5.893], [3.384, 2.216, 8.076], [7.768, 0.681, 8.63], [3.17, 9.232, 7.381], [5.41, 7.195, 6.622], [4.064, 3.796, 10.087], [7.323, 6.103, 10.081], [5.616, 9.665, 14.792], [5.585, 6.609, 8.137], [2.811, 0.039, 6.487], [2.276, 0.444, 13.248], [9.612, 7.793, 6.902], [8.996, 4.578, 7.778], [4.389, 8.449, 6.69], [5.712, 3.369, 7.99], [1.157, 10.462, 10.869], [4.707, 0.33, 22.937], [4.614, 8.698, 19.0], [6.179, 0.331, 21.552], [0.583, 7.924, 16.469], [3.414, 9.087, 23.309], [8.699, 7.329, 21.357], [5.753, 0.35, 13.643], [9.13, 8.697, 16.553], [8.406, 0.305, 19.169], [8.702, 3.83, 21.358], [1.935, 3.876, 17.805], [4.707, 3.83, 22.939], [7.291, 5.583, 21.843], [0.884, 7.362, 18.365], [0.483, 5.359, 18.298], [6.174, 7.331, 21.549], [0.608, 2.08, 23.36], [0.607, 9.082, 23.362], [9.553, 0.308, 15.99], [2.819, 7.588, 16.866], [1.169, 1.906, 17.788], [5.36, 0.981, 18.781], [2.243, 9.184, 19.728], [3.454, 0.331, 21.351], [5.855, 9.079, 23.365], [1.412, 7.165, 14.724], [9.959, 3.83, 22.94], [4.574, 5.972, 18.698], [2.041, 5.585, 21.838], [3.071, 6.477, 13.058], [10.219, 0.648, 18.456], [4.793, 3.466, 17.829], [2.044, 2.082, 21.836], [0.923, 7.334, 21.547], [6.667, 7.072, 17.343], [7.294, 2.08, 21.845], [4.651, 5.568, 15.624], [2.193, 5.583, 19.676], [3.423, 3.958, 19.162], [6.189, 7.47, 19.214], [6.179, 3.831, 21.552], [7.733, 2.086, 19.744], [2.043, 9.083, 21.835], [0.928, 0.332, 21.546], [0.606, 5.582, 23.362], [5.852, 5.582, 23.365], [9.752, 5.328, 19.697], [8.344, 3.994, 19.27], [9.957, 7.331, 22.939], [8.705, 0.324, 21.359], [5.183, 2.426, 15.223], [7.395, 9.054, 19.652], [9.878, 4.444, 14.266], [3.625, 10.664, 19.215], [3.452, 3.833, 21.355], [9.962, 0.328, 22.938], [8.665, 5.583, 23.313], [8.668, 2.083, 23.314], [7.97, 7.304, 15.727], [3.412, 5.587, 23.308], [7.285, 3.576, 17.43], [9.837, 3.546, 17.857], [7.292, 9.081, 21.842], [3.447, 7.34, 21.353], [0.926, 3.833, 21.547], [3.415, 2.084, 23.308], [4.704, 7.333, 22.938], [5.856, 2.08, 23.365], [2.912, 7.455, 18.945], [8.465, 2.128, 15.173], [8.665, 9.08, 23.315], [5.838, 5.1, 17.09], [1.314, 2.487, 13.747], [7.846, 0.653, 17.286], [2.491, 2.111, 19.676], [4.122, 5.999, 11.185], [5.479, 10.405, 16.199], [0.816, 9.788, 16.052], [6.822, 8.574, 14.67], [3.558, 7.049, 15.061], [0.439, 1.898, 15.968], [2.792, 10.551, 15.374], [8.503, 1.525, 13.142], [7.059, 5.534, 19.63], [8.943, 3.919, 15.978], [9.084, 7.046, 14.035], [8.328, 8.816, 12.717], [5.997, 1.678, 17.066], [6.846, 2.623, 13.098], [9.157, 10.395, 14.069]]}, "run_times": ["melt and quench of 2 cells with the learned potential PET-MAD, 64 runs (162 atoms): 2,088 to 6,656 s each on 4 vCPUs (AMD EPYC, Intel Xeon).", "r²SCAN relaxation, 127 runs (162 atoms): 109 to 982 s each on 16 vCPUs (AMD EPYC, Intel Xeon).", "HSE06 single point, 4 runs (162 atoms): 477 to 1,001 s each on 16 vCPUs (AMD EPYC, Intel Xeon)."]}